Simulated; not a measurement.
{"formula": "Ca2(HF)2(AsF6)(HF2)2F", "space_group": "P4_322", "property": "refractive index and optical absorption", "method": {"name": "r²SCAN by independent particles, moved to HSE06's gap, without excitons, local fields, phonons or spin–orbit coupling", "program": "dft", "known_error": "In our tests on 54 crystals with direct gaps over 1.2 eV, it missed the refractive index measured below the gap by 3% on average, while Abbe numbers were about a quarter too high, and absorption near the edge was often only half the measured."}, "notes": ["The onsets rest on HSE06's gap, which is too narrow in such halides, and leave out excitons, which lower a real edge and so take back part of that error. In our tests on five, that gap lay from 1.5 eV under the measured edge of absorption to 0.3 above it.", "The remaining notes are on the crystal's structure and ground state.", "The gap of a halide in r²SCAN is typically 25 to 35% too narrow, by our tests."], "structure": {"cell": {"a": 7.151, "c": 17.485}, "sites": [["Ca", "8d", 0.259, 0.2719, 0.4634], ["As", "4a", 0, 0.2207, 0], ["H", "8d", 0.1101, 0.3677, 0.6268], ["H", "8d", 0.3842, 0.462, 0.3098], ["F", "4b", 0.5, 0.5137, 0], ["F", "8d", 0.0479, 0.1692, 0.2378], ["F", "8d", 0.0491, 0.2211, 0.9031], ["F", "8d", 0.0558, 0.2949, 0.5714], ["F", "8d", 0.1679, 0.3912, 0.0153], ["F", "8d", 0.1687, 0.4367, 0.6784], ["F", "8d", 0.2923, 0.437, 0.3504]], "relaxed_in": "r²SCAN", "starting_structure": "a measured one from the Crystallography Open Database"}, "values": {"refractive_index_at_long_wavelengths": 1.4, "electronic_permittivity": 1.97, "refractive_index_at_589_nm": 1.41, "refractive_index_at_589_nm_by_polarisation": {"across c": 1.4, "along c": 1.42}, "birefringence_at_long_wavelengths": 0.021, "birefringence_at_589_nm": 0.021, "abbe_number": 110, "onset_of_direct_absorption_at_1_per_μm_eV": 8.31, "onset_above_band_gap_eV": 0.31, "onset_of_direct_absorption_at_10_per_μm_eV": 8.92, "direct_absorption_at_589_nm_per_μm": 0, "efficiency_of_an_ideal_solar_cell_0.5_μm_thick_by_direct_absorption_percent": 0.0}, "ground_state": {"method": "r²SCAN", "program": "dft", "energy_above_hull_meV_per_atom": 0, "magnetic_order": "none"}, "notes_on_the_results": {"notes": ["Every transition is moved up by 1.57 eV, which makes the least direct gap 8.00 eV, as in HSE06. That is also its band gap.", "The transition across r²SCAN's least direct gap, at Γ, is weak: its Kane energy 2|p|²/m is 0.05 eV, as a mean over polarisations (0.00 across c and 0.14 along c). The first transition at that point whose mean Kane energy is 1 eV or more lies 2.47 eV higher.", "Direct absorption that is under 1 per μm, but can still matter in a thick piece, begins at the least direct gap of 8.00 eV.", "The polarisations' onsets lie close together: their spread, from where one reaches 1 per μm to where all do, is 0.01 eV.", "Up to 15 eV, the mean ε₂, smoothed by 0.1 eV, has peaks of 0.59 at 9.4 eV, 0.39 at 10.4 eV and 3.4 at 13.5 eV."]}, "run_times": {"this_property": ["HSE06 single point with band energies (80 atoms, 8 k-points, bands at 3 k-points): 77 s on 32 vCPUs (Intel Xeon).", "r²SCAN single point with independent-particle optics (80 atoms, 18 k-points, 519 bands, k·p interpolation between the k-points): 2.6 min on 16 vCPUs (Intel Xeon).", "r²SCAN single point with independent-particle optics (80 atoms, 18 k-points, 1 k-point for the optics, 186 empty bands): 1.8 min on 16 vCPUs (Intel Xeon).", "Together these used 1.9 vCPU-hours."]}}